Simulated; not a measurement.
{"formula": "TiSiO4", "space_group": "F-43m", "property": "point defect", "of": {"defect": "Ti vacancy"}, "method": {"name": "r²SCAN supercell at one k-point, searched from several starting structures in PBEsol, corrected for its size, and set against HSE06's band edges", "program": "VASP 6.6.1, with our DFT code for the band edges and the permittivity, and pydefect 0.10.1 for the correction"}, "notes": ["Each charge's spin was chosen at a k-point that splits degenerate levels, and in PBEsol unless another came close there, so a higher one may be the true one. Only the nearest neighbours are listed, so longer bonds may be left out.", "The remaining notes are on the crystal's structure and ground state.", "In a wide-gap oxide of Ti, V, Nb, Ta, Mo or W, the gap in r²SCAN is typically 0 to 15% below the measured edge of absorption, by our tests."], "caution": "Some of these results are doubtful; see the notes after them.", "values": {"stable_charges": null, "transition_levels": null, "formation_energy_with_fermi_level_at_valence_band_top_eV": null, "formation_energy_with_fermi_level_in_mid_gap_eV": null}, "structure": {"cell": {"a": 7.89}, "sites": [["Ti", "4a", 0, 0, 0], ["Si", "4c", 0.25, 0.25, 0.25], ["O", "16e", 0.1316, 0.1316, 0.1316]], "relaxed_in": "r²SCAN", "starting_structure": "a calculated one from the Alexandria database"}, "ground_state": {"method": "r²SCAN", "program": "our DFT code", "energy_above_hull_meV_per_atom": 85, "magnetic_order": "none"}, "notes_on_the_results": {"notes": ["Charges from +4 to −4 were calculated, in a supercell of 48 atoms whose images lie 11.2 Å apart. There, at one mean-value k-point, away from Γ, VASP relaxed 59 defect structures with PBEsol, and then, with r²SCAN, the best at each charge that the defect held. A relaxation stops, often at its first step in the second functional, once it is predicted to gain under 4 meV more in the first or 8 meV in the second, and that gain is counted. One that runs out of steps may have up to 50 meV left. The size correction (after Kumagai and Oba) uses a static permittivity of 4.7.", "The band edges are HSE06's, by our DFT code, 5.9 eV apart. Aligned by the mean electrostatic potential, HSE06's valence-band top lies 0.76 eV below r²SCAN's, and its conduction-band bottom 0.55 eV above r²SCAN's, whose gap is 4.55 eV with the supercell's settings. Unless it is said below, a deep level stays put while those edges move, so its depth changes by that edge's shift.", "The defect's levels aren't settled, since at a charge of +4 the whole cell rearranged. Started from the same rearrangement, the perfect supercell gains nothing that matters in PBEsol, so the rearrangement is the defect's own, and reaches too far for this cell.", "The study goes on without counting those runs of the defect, so none of the numbers below is settled. That leaves no calculated state at a charge of +4, though one there may be stable. It may lie far lower, so any formation energy below may be far too high, and any charge beyond those that were calculated is a guess. As the Fermi level rises through the gap, the defect's charge goes from +2 to +1, then 0, then −1, then −3. (+2/+1) lies 1.00 eV above the valence-band top and 4.85 eV below the conduction-band bottom. (+1/0) lies 2.03 eV above the valence-band top and 3.82 eV below the conduction-band bottom. (0/−1) lies 3.00 eV above the valence-band top and 2.86 eV below the conduction-band bottom. (−1/−3) lies 4.30 eV above the valence-band top and 1.56 eV below the conduction-band bottom. It takes more than one electron at once, but there the charge −2 lies 0.05 eV higher, so near that a negative U isn't shown.", "At a charge of −3, with one unpaired electron and 83% of the atoms' spin on four O, one O atom nearby moves 1.3 Å, and then has 1 Si at 1.56 Å, while 4 other O atoms move 0.8 to 1.2 Å. At a charge of −1, with three unpaired electrons and 87% of the atoms' spin on four O, one O atom nearby moves 1.2 Å, and then has 1 Si at 1.64 Å, while 2 other O atoms move 0.6 to 0.9 Å. At a charge of 0, with four unpaired electrons and 88% of the atoms' spin on four O, its 4 nearest O (at first 1.80 Å away) move by up to 0.5 Å outwards and 0.1 Å inwards. At a charge of +1, with one unpaired electron and 76% of the atoms' spin on one O, one O atom nearby moves 2.8 Å, into the empty site, and then has 2 O at 1.46 Å. At a charge of +2, one O atom nearby moves 2.3 Å, into the empty site, and then has 2 O at 1.33 to 1.51 Å, while one other O atom moves 1.8 Å, and 4 atoms have between them formed 3 O–O bonds of 1.33 to 1.51 Å.", "Formation energy, not settled: 9.17 eV with the Fermi level in mid-gap (6.13 eV at the valence-band top and 3.20 eV at the conduction-band bottom), under the conditions of growth that favour the defect most, with a chemical potential, counted from the element at 0 K, of −7.78 eV for Ti, in equilibrium with O₂ gas at 1000 K and 1 bar and solid TiO₂ from the Materials Project. Under the conditions that favour it least, it costs 5.80 eV more. These energies put the crystal 85 meV per atom above its competing phases of other formulas, so it is taken as level with them, which narrows the chemical potentials' range or fixes them.", "At a charge of −1 the defect can capture a hole from the valence-band top, which frees 3.00 eV. Its luminescence isn't settled, since its levels aren't, so these numbers are only for information. The atoms then move, by 5.9 amu^½ Å in mass-weighted distance, and give 0.71 eV to phonons, so the emission peaks at 2.29 eV. Of that relaxation, 0.37 eV is the correction for the cell's size, mostly for the ions' polarisation beyond it. The motion and its forces are only those within the cell. By the forces that set off that motion, the phonons' mean energy is 101 meV, and so the Huang–Rhys factor is 7.0. That makes the band 0.63 eV wide at half its height in the cold, and 0.64 eV at 300 K. The two states' parabolas cross 1.9 eV up, which is the classical barrier to capture without light. Any error in HSE06's gap passes into these energies.", "At a charge of +4, +3, +2, +1 and 0 at least one starting structure didn't settle, or rearranged the whole cell, and is left out. At a charge of −2 or above, the vacancy's holes can bond the anions around it in many ways. So further starting structures brought those anions together, or moved one towards the empty site. The most promising new structures, if any, were also relaxed in r²SCAN, and count where it finds them clearly lower. A still lower one isn't ruled out.", "These further numbers aren't settled. A state at a charge of +4 isn't counted, since the whole cell rearranged. If it is counted, then by r²SCAN's own states, at +4, +3, +2, +1, 0, −1, −2, −3 and −4, the uncounted state at a charge of +4 misses being stable by 1.07 eV."], "on_the_method": {"known_error": "This sort of defect wasn't checked systematically, but donors' levels deeper than 0.1 eV were 0.4 eV from measured ones on average, and anion vacancies' 0.6 eV; formation energies were 0.5 eV off for Schottky and Frenkel pairs, nearly all in halides, and a like calculation of neutral oxygen vacancies was 0.8 eV off."}}, "run_times": {"this_property": ["Our DFT code, r²SCAN single point (6 atoms, 4×4×4 k-mesh): 4 s on 4 vCPUs (AMD EPYC).", "Our DFT code, HSE06 single point (6 atoms, 4×4×4 k-mesh): 13 s on 16 vCPUs (AMD EPYC).", "Our DFT code, r²SCAN single point with band energies (6 atoms, 6×6×6 k-mesh, bands at 4 k-points): 5 s on 4 vCPUs (AMD EPYC).", "Our DFT code, r²SCAN DFPT Γ-point phonons, permittivity and Born charges with their ground state (6 atoms, 4×4×4 k-mesh, further k-points of its own for the field's response): 20 s on 4 vCPUs (AMD EPYC).", "pydefect, finite-size charge corrections, 61 runs: 1 to 3 s each on 4 vCPUs (AMD EPYC), summing to 2.0 min.", "Its runs, timed or not, include those on the perfect crystal, and any on an element, but not those behind its hull of competing phases."]}}